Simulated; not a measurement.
{"formula": "KNa2NpF6", "space_group": "R3", "property": "effective masses", "method": {"name": "r²SCAN without spin–orbit coupling or phonons, as the bare bands' conductivity masses, averaged over each edge's carriers at 300 K", "program": "The DFT code and BoltzTraP2 26.3.1"}, "notes": ["A carrier's mass is the harmonic mean over directions.", "The distance to the next band is the least at one k-point, among the states within 0.1 eV of the edge.", "A density-of-states mass is that of one band with both spins which would hold as many carriers.", "The moments are held in their order, which a real crystal may have lost at 300 K. Another order, even of nearly the same energy, can halve or double a heavy mass.", "Values are capped at 50 mₑ. A heavier mass is only rough, and the interpolation's noise can make it far too light.", "In reality an actinide's 5f bands are much changed by spin–orbit coupling and by correlation, which are left out, so the figures for any edge that is made of them are only a rough guide.", "Coordinates of k are in the reciprocal axes of the conventional cell.", "The remaining notes are on the crystal's structure and ground state.", "A partly filled 5f shell has several states in r²SCAN, and a calculation can end in one that is up to 0.1 eV per atom above the lowest, with another gap and another ranking of the magnetic orders.", "The ground state's moments on neptunium are the spins alone, without the orbital moments that spin–orbit coupling brings. The real moments on neptunium, and their order, may be quite different, or they may vanish.", "r²SCAN puts the filled 5f levels of neptunium too high and the empty ones too low, so the real gap may be much wider than r²SCAN's, as it was by 1.5 to 2 eV in our tests of three dioxides.", "With spin–orbit coupling a gap in r²SCAN is usually too narrow, so it needn't be nearer the real one than the gap without.", "r²SCAN can choose the wrong magnetic order, or give one to a crystal that really has none."], "caution": "Some of these results are doubtful; see the notes after them.", "structure": {"cell": {"a": 6.018, "c": 15.359}, "sites": [["K", "3a", 0, 0, 0], ["Na", "3a", 0, 0, 0.2242], ["Na", "3a", 0, 0, 0.7289], ["Np", "3a", 0, 0, 0.5127], ["F", "9b", 0.0379, 0.6897, 0.7984], ["F", "9b", 0.1023, 0.3708, 0.2889]], "relaxed_in": "r²SCAN", "starting_structure": "a calculated one from the Alexandria database"}, "values": {"electron_mass_mₑ": 2.3, "electron_masses_by_direction_mₑ": {"in the ab plane": 2.4, "along c": 2.2}, "electron_density_of_states_mass_mₑ": 0.98, "effective_density_of_conduction_states_at_300_K_per_cm3": 2.4e+19, "conduction_bottom_at": "Γ", "distance_to_the_next_conduction_band_of_its_spin_eV": 0.28, "distance_to_the_conduction_bottom_of_the_other_spin_eV": 0.21, "hole_mass_mₑ": "over 50", "hole_masses_by_direction_mₑ": {"in the ab plane": "over 50", "along c": 46}, "hole_density_of_states_mass_mₑ": 17, "effective_density_of_valence_states_at_300_K_per_cm3": 1.7e+21, "valence_top_at": "zone-boundary point k = (0, 0, 1.5)", "distance_to_the_next_valence_band_of_its_spin_eV": 0.12, "distance_to_the_valence_top_of_the_other_spin_eV": "over 3"}, "ground_state": {"method": "r²SCAN", "program": "dft", "energy_above_hull_meV_per_atom": 69, "magnetic_order": "ferromagnetic", "kind_of_order_is_decided_in_this_method": false}, "notes_on_the_results": {"notes": ["Holes, whose edge lies at the zone-boundary point k = (0, 0, 1.5): 140 mₑ in the ab plane and 46.3 along c, with a harmonic mean of 83. Their density-of-states mass, that of one band with both spins which would hold as many carriers as all their valleys do, is 16.5 mₑ. At the edge's own wavevector, the next band of its spin lies 0.18 eV lower. Among the states within 0.1 eV of the edge, that vertical distance falls to about 0.12 eV. The other spin's edge lies about 5.12 eV lower.", "The gap of these bands, 1.71 eV, is well under HSE06's, 3.11, so their edges may be other states than the real ones, or have other shapes.", "The remaining notes are on the crystal's structure and ground state.", "The magnetic order is undecided, since the lowest states are too close to rank with confidence.", "The gap depends on the order: in r²SCAN and on the same k-points, another state, with opposed spins and no net moment, has a gap that is 0.09 eV wider.", "The magnetic order is in doubt, since the runs that ranked the orders may have filled the orbitals differently."], "on_the_method": {"known_error": "We have no test on magnets or on bands as narrow as its holes', whose masses depend strongly on the functional, and whose real carriers often hop as small polarons."}}, "run_times": {"this_property": ["r²SCAN single point with band energies, 5 runs (10 atoms, 6×6×6 k-mesh, spin-polarised): from 2.5 min to 4.3 min (both of those: bands at 320 k-points) on 16 vCPUs (Intel Xeon), summing to 17 min.", "BoltzTraP2, band interpolation and Boltzmann transport (10 atoms, 9 bands, 116 irreducible k-points): 5 s on 4 vCPUs (AMD EPYC).", "Together these used 4.5 vCPU-hours."]}}